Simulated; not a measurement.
{"formula": "La2ZnGa4Al3", "space_group": "P-4m2", "property": "Bader charges", "method": {"name": "r²SCAN, with Bader's analysis of the density", "program": "our DFT code", "known_error": "In our tests on over 100 crystals, our DFT code's and VASP's mean charges of an element differed by 0.01 e in the median, and by about 0.3 e at most, in perchlorates, where our DFT code's match a calculation with all the electrons."}, "notes": ["Sites are numbered by element in the order of the structure's list, and are given only where an element's atoms differ by 0.05 e or more.", "A Bader charge is not an oxidation state: in a salt it's usually smaller, and in an alloy it also counts how the atoms share the space.", "Our own script averages the atoms' charges, and gives any maximum of the density on a bond between two like atoms of a non-metal or metalloid to those atoms.", "Electrons between the atoms, as in an electride, count as an atom's unless the density has a maximum there."], "structure": {"cell": {"a": 4.407, "c": 10.476}, "sites": [["La", "2g", 0, 0.5, 0.2523], ["Zn", "1a", 0, 0, 0], ["Ga", "1c", 0.5, 0.5, 0.5], ["Ga", "1d", 0, 0, 0.5], ["Ga", "2g", 0, 0.5, 0.8678], ["Al", "1b", 0.5, 0.5, 0], ["Al", "2g", 0, 0.5, 0.6296]], "relaxed_in": "r²SCAN", "starting_structure": "a calculated one from the Alexandria database"}, "values": {"mean_charges_e": {"La": 1.43, "Zn": -0.19, "Ga": -1.45, "Al": 1.05}, "charges_of_unlike_sites_e": {"Ga1": -1.36, "Ga2": -1.36, "Ga3": -1.55, "Al1": 0.99, "Al2": 1.08}, "mean_basin_volumes_Å3": {"La": 23.4, "Zn": 17.8, "Ga": 25.4, "Al": 12.4}}, "ground_state": {"method": "r²SCAN", "program": "our DFT code", "energy_above_hull_meV_per_atom": 34, "magnetic_order": "none"}, "run_times": {"this_property": ["Our DFT code, r²SCAN single point with Bader charges (10 atoms, 432 k-points): 53 s on 4 vCPUs (AMD EPYC)."]}}